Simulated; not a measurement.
{"formula": "Ir", "space_group": "Fm-3m", "property": "sound speeds, the Debye temperature, and rough estimates of the thermal conductivity", "method": {"name": "Christoffel's equation for sound, starting from the crystal as relaxed in r²SCAN", "program": "VASP 6.6.1", "run_in": "r²SCAN", "by_quantity": ["Debye temperature, longitudinal speed of sound, transverse speed of sound: r²SCAN, from the elastic constants"], "in_general": "The elastic constants, from strained cells in the ground state's own method, give the speeds and the Debye temperature. Cahill's model gives the conductivity of a glass, and Slack's formula a rough one for the crystal, with no scattering calculated and the anharmonicity guessed from Poisson's ratio. In our test on 51 measured crystals, with r²SCAN's elastic constants, Slack's was typically off by a factor of 2.6, either way. The ground state's own program gives the stresses. Our own scripts fit the elastic constants to them, and apply the published formulas."}, "values": {"longitudinal_sound_speed_of_a_polycrystal_in_km/s": 5.58, "shear_sound_speed_of_a_polycrystal_in_km/s": 3.26, "Debye_mean_of_the_sound_speeds_in_km/s": 3.61, "highest_sound_speed_in_any_direction_in_km/s": 5.78, "lowest_sound_speed_in_any_direction_in_km/s": 2.92, "acoustic_impedance_of_a_polycrystal_in_MRayl": 125.5, "Debye_temperature_from_the_elastic_constants_in_K": 444, "least_lattice_thermal_conductivity_at_300_K_by_Cahill's_model_in_W/(m_K)": 1.01, "lattice_thermal_conductivity_at_300_K_by_Slack's_formula_in_W/(m_K)": null}, "structure": {"cell": {"a": 3.843}, "sites": [["Ir", "4a", 0, 0, 0]], "relaxed_in": "r²SCAN", "starting_structure": "a measured one from the Crystallography Open Database"}, "notes_on_the_results": {"notes": ["Sound, from the elastic constants by VASP's r²SCAN: in a polycrystal 5.58 km/s lengthwise and 3.26 in shear, from a bulk modulus of 381 GPa, a shear modulus of 239 GPa and a density of 22.49 g/cm³. Its acoustic impedance is 125.5 MRayl.", "The three waves' speeds in km/s are 5.32, 3.51 and 3.51 along a. Over all directions they range from 2.92 to 5.78.", "Debye temperature: 444 K, from a mean speed of 3.61 km/s, which is over the single crystal's directions and weights the slowest waves most.", "Cahill's model gives 1.01 W/(m K) at 300 K for the conductivity that its lattice would have as a glass, which is roughly the least that it could have.", "In r²SCAN it is a metal, whose electrons carry and scatter heat, so Slack's estimate is left out."]}, "run_times": {"this_calculation": ["The learned potential PET-OMat, finite-difference Hessian to precondition DFT's relaxation, 2 runs (1 atom): 1 s each on 4 vCPUs (AMD EPYC).", "VASP, r²SCAN relaxation in a fixed cell for the elastic constants, 2 runs (1 atom, 30×30×30 k-mesh, 1 step): 2.1 to 2.5 min each on 16 vCPUs.", "Together these used 74 vCPU-minutes."]}}